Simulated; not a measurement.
{"formula": "Rb2Te2", "space_group": "P-62m", "property": "second-order optical susceptibility", "method": {"name": "r²SCAN perturbation theory to third order, for the electrons at low frequency with the ions held, on the structure from r²SCAN+rVV10", "program": "The DFT code, with our own scripts for the figures over directions", "known_error": "In our tests on CdTe, ZnGeP₂, GaAs and ZnO, whose gaps in r²SCAN are under 1.5 eV, the largest entries were 1.2, 1.2, 1.35 and 3.2 times those measured with infrared light (ZnO's by Zu et al., arXiv:2304.14532), and a smaller entry was far rougher."}, "notes": ["The response has local fields but no excitons, and keeps r²SCAN's own gap, which is about 0.7 eV on its k-mesh, though a mesh can miss the band edges.", "d is half of χ⁽²⁾, in Voigt's notation with x along a and z along c. Symmetry, and Kleinman's at low frequency, gives the entries that aren't listed, and all change sign in the inverted crystal.", "A powder's d is Kurtz and Perry's root mean square over orientations, which ignores phase matching. The largest d is a size, without its sign.", "Miller's ratio is the powder's d over the cube of the mean linear susceptibility.", "The values leave out spin–orbit coupling.", "The remaining notes are on the crystal's structure and ground state.", "A real form can lie above another if it is made at high pressure or temperature. DFT can also misrank two forms, as r²SCAN puts rutile above anatase, and hcp Co above bcc.", "Without spin–orbit coupling, a narrow gap in r²SCAN+rVV10 of a compound of Sb, Te, Hg or Tl can be too wide as well as too narrow.", "With spin–orbit coupling a gap in r²SCAN+rVV10 is usually too narrow, so it needn't be nearer the real one than the gap without."], "caution": "The crystal's structure or ground state is in some doubt; see the notes after the results.", "structure": {"cell": {"a": 9.911, "c": 6.579}, "sites": [["Rb", "3f", 0.3192, 0, 0], ["Rb", "3g", 0.6531, 0, 0.5], ["Te", "2e", 0, 0, 0.2876], ["Te", "4h", "1/3", "2/3", 0.2135]], "relaxed_in": "r²SCAN+rVV10", "starting_structure": "a calculated one from the Materials Project"}, "values": {"powder_d_pm_per_V": 0.08, "largest_d_with_pump_and_harmonic_polarised_alike_pm_per_V": 0.12, "light_polarised_for_that_d": "along a", "d_pm_per_V": {"d11": 0.12}, "refractive_indices_for_light_polarised": {"across c": 1.766, "along c": 2.4}, "miller_ratio_pm_per_V": 0.003}, "ground_state": {"method": "r²SCAN+rVV10", "program": "dft", "energy_above_hull_meV_per_atom": 31, "magnetic_order": "none"}, "notes_on_the_results": {"notes": ["The remaining notes are on the crystal's structure and ground state.", "The crystal lies 31 meV per atom above another structure of this formula, one from the Materials Project in space group Pbam."]}, "run_times": {"this_property": ["r²SCAN DFPT Raman tensors and χ⁽²⁾ with their ground state (12 atoms, 36 k-points, 324-point k-mesh for the density and further k-points of its own for the field's response): 22 min on 16 vCPUs (Intel Xeon)."]}}